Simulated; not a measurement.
{"formula": "ThS2", "space_group": "Pnma", "property": "Seebeck coefficient against doping and temperature", "of": {"carriers": "holes"}, "method": {"name": "Boltzmann equation at a constant relaxation time, on r²SCAN's bands with spin–orbit coupling", "program": "The DFT code and BoltzTraP2 26.3.1", "known_error": "In our only tests with gaps over 1 eV in r²SCAN, on three oxides and TiCoSb, whose gaps reach 2.2 eV, it fell short of all 14 measured coefficients, typically by a third. Our checks add no k-points between the lines that a note describes, so a value can occasionally be off by several times what they show, above all where many bands cross near an edge, as in a supercell."}, "notes": ["Each mass is that of one parabolic band with as many holes and the same conductivity or Seebeck coefficient.", "The values without an axis are for grains of all orientations side by side.", "While one sign of carrier conducts, the coefficient depends on how the relaxation time changes with energy, and not on its length. The second set of values has scattering in proportion to the density of states, which in doped crystals missed measurements by more, nearly always falling short, and sometimes had the wrong sign.", "Doping only moves the Fermi level in the static crystal's bands, which is crude at 10²¹ per cm³. Phonon drag and polarons are left out, and whether the crystal can be so doped or so heated isn't calculated.", "The remaining notes are on the crystal's structure and ground state.", "A real form can lie above another if it is made at high pressure or temperature. DFT can also misrank two forms, as r²SCAN puts rutile above anatase, and hcp Co above bcc.", "The gap in r²SCAN is typically 20 to 30% too narrow, by our tests."], "caution": "Some of these results are doubtful; see the notes after them.", "values": {"net_doping_per_cm3": [1e+18, 1e+19, 1e+20, 1e+21], "seebeck_coefficient_microvolt_per_K": {"300 K": [445, 258, 132, 66], "600 K": [612, 418, 245, 115], "900 K": [701, 504, 315, 150]}, "seebeck_coefficient_with_scattering_by_density_of_states_microvolt_per_K": {"300 K": [358, 170, 40, 34], "600 K": [480, 286, 119, 57], "900 K": [566, 371, 190, 80]}, "seebeck_coefficient_by_axis_microvolt_per_K": {"a": {"300 K": [467, 281, 154, 65], "600 K": [639, 443, 264, 115], "900 K": [715, 518, 326, 151]}, "b": {"300 K": [450, 264, 139, 69], "600 K": [622, 427, 254, 119], "900 K": [710, 514, 324, 157]}, "c": {"300 K": [432, 244, 112, 63], "600 K": [586, 392, 222, 109], "900 K": [679, 483, 296, 142]}}, "conductivity_over_relaxation_time_1e18_per_ohm_m_s": {"300 K": [0.041, 0.4, 3.3, 29], "600 K": [0.033, 0.33, 3.1, 28], "900 K": [0.029, 0.29, 2.9, 26]}, "conductivity_over_relaxation_time_by_axis_1e18_per_ohm_m_s": {"a": {"300 K": [0.027, 0.27, 2.6, 28], "600 K": [0.027, 0.27, 2.7, 27], "900 K": [0.026, 0.26, 2.6, 25]}, "b": {"300 K": [0.039, 0.38, 3.3, 31], "600 K": [0.033, 0.33, 3.2, 30], "900 K": [0.031, 0.31, 3.1, 29]}, "c": {"300 K": [0.058, 0.55, 4.0, 27], "600 K": [0.039, 0.38, 3.4, 26], "900 K": [0.031, 0.31, 2.9, 24]}}, "undoped_seebeck_coefficient_microvolt_per_K": {"600 K": null, "900 K": -7}, "undoped_seebeck_coefficient_with_scattering_by_density_of_states_microvolt_per_K": {"600 K": -160, "900 K": -297}, "undoped_seebeck_coefficient_by_axis_microvolt_per_K": {"a": {"600 K": -199, "900 K": -93}, "b": {"600 K": 219, "900 K": 145}, "c": {"600 K": null, "900 K": null}}, "undoped_conductivity_over_relaxation_time_1e18_per_ohm_m_s": {"600 K": 7.9e-06, "900 K": 0.0013}, "undoped_conductivity_over_relaxation_time_by_axis_1e18_per_ohm_m_s": {"a": {"600 K": 7.6e-06, "900 K": 0.0013}, "b": {"600 K": 6.9e-06, "900 K": 0.0011}, "c": {"600 K": 9.3e-06, "900 K": 0.0014}}, "undoped_carriers_of_each_sign_per_cm3": {"600 K": 120000000000000.0, "900 K": 2e+16}, "fermi_level_below_the_valence_band_top_eV": {"300 K": [-0.06, 0.0, 0.09, 0.26], "600 K": [-0.21, -0.09, 0.05, 0.24], "900 K": [-0.39, -0.21, -0.02, 0.22]}, "conductivity_mass_in_electron_masses": {"300 K": [0.68, 0.71, 0.86, 0.99], "600 K": [0.86, 0.86, 0.91, 1.0], "900 K": [0.96, 0.96, 0.98, 1.1]}, "seebeck_mass_in_electron_masses": {"300 K": [0.69, 0.73, 1.1, 2.2], "600 K": [1.3, 1.3, 1.5, 2.1], "900 K": [1.7, 1.7, 1.8, 2.0]}, "highest_power_factor_over_relaxation_time_1e10_W_per_m_K2_s": {"300 K": 13, "600 K": 36, "900 K": 60}, "doping_at_that_power_factor_per_cm3": {"300 K": 8e+20, "600 K": 9e+20, "900 K": 1e+21}, "seebeck_coefficient_at_that_power_factor_microvolt_per_K": {"300 K": 74, "600 K": 119, "900 K": 150}, "with_a_coefficient_of_at_least_100_microvolt_per_K": {"highest_power_factor_over_relaxation_time_1e10_W_per_m_K2_s": {"300 K": 10}, "doping_at_that_power_factor_per_cm3": {"300 K": 3e+20}, "seebeck_coefficient_at_that_power_factor_microvolt_per_K": {"300 K": 100}}, "gap_of_these_bands_eV": 1.35}, "structure": {"cell": {"a": 7.287, "b": 4.31, "c": 8.648}, "sites": [["Th", "4c", 0.2499, 0.25, 0.1163], ["S", "4c", 0.3605, 0.25, 0.4287], ["S", "4c", 0.4729, 0.25, 0.8354]], "relaxed_in": "r²SCAN", "starting_structure": "a measured one from the Crystallography Open Database"}, "ground_state": {"method": "r²SCAN", "program": "dft", "energy_above_hull_meV_per_atom": 13, "magnetic_order": "none"}, "notes_on_the_results": {"notes": ["The bands have a gap of 1.35 eV, against a gap of 1.42 eV without spin–orbit coupling. r²SCAN puts empty f bands too low and filled ones too high, so these results would be unreliable if the narrow f bands of Th lay near a band edge, which this calculation doesn't tell.", "Within 0.3 eV of their top, the valence bands have maxima at Γ (one valley) and at Γ (one valley, 0.12 eV lower).", "The sums count the calculated bands' states within 1.2 eV of the band edges, with BoltzTraP2's limit on the Fermi function's argument (fd._FD_XMAX) set to 60. For the second set, our script finds the mean squared velocity at each energy in bins of 0.005 meV, on up to eight randomly shifted k-meshes.", "BoltzTraP2 interpolated the bands from 478 k-points that symmetry leaves distinct, and misses further points near the edges by about 1 meV. The crystal's lattice planes lie up to 8.6 Å apart, so each k-point near a band edge was put on a line of 12 across the zone, at right angles to those planes. As a check, the sums were repeated with lines of half as many, and with a Fourier series that is smoother from one line to the next, each time with other random shifts. That changes the given tables of Seebeck coefficients and conductivities by 5% or less, with a coefficient's size taken as at least 86 μV/K and at most 500. Any that it changes by over 5%, or doesn't give, is null, as is an axis's coefficient wherever its conductivity is. So is any mass or power factor that rests on one, or itself changes by over 10%, or whose best doping isn't settled.", "The undoped values hang on the gap, and the coefficient above all on the assumption that electrons and holes have the same relaxation time. At 600 and 900 K they hold only for a perfect crystal, since a real one's defects can outnumber so few carriers. At 300 K so few carriers cross the gap that they aren't given.", "The highest power factor is sought among the dopings of 10¹⁷ to 10²¹ per cm³ that give the coefficient the carriers' own sign, and leave the Fermi level within 0.5 eV of the gap. At 900 K it is still rising at one of those limits. At 300 K its coefficient is under 100 μV/K in size, so the carriers' own conduction of heat would leave a poor thermoelectric.", "The remaining notes are on the crystal's structure and ground state.", "The crystal lies 13 meV per atom above another structure of this formula, one from Alexandria in space group Fm-3m."]}, "run_times": {"this_property": ["r²SCAN+SOC single point with band energies, 3 runs (12 atoms, 32 k-points): from 17 s (bands at 36 k-points) to 33 s (bands at 97 k-points) on 16 vCPUs (AMD EPYC), summing to 80 s.", "r²SCAN+SOC single point with band energies, 2 runs (12 atoms, 32 k-points, bands at 152 k-points): 49 s to 3.0 min each on 16 vCPUs (Intel Xeon).", "BoltzTraP2, band interpolation and Boltzmann transport, 3 runs (12 atoms, 9 bands): from 10 s (347 irreducible k-points) to 12 s (478 irreducible k-points) on 4 vCPUs (AMD EPYC), summing to 32 s.", "BoltzTraP2, band interpolation and search for valleys (12 atoms, 9 bands, 180 irreducible k-points): 2 s on 4 vCPUs (AMD EPYC).", "Together these used 84 vCPU-minutes."]}}